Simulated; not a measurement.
{"series": "Crystals in Pm-3m with 1 Hg and 1 X in the primitive cell: Hall coefficients", "what_changes": "the element X, and at times its site or the structure's type", "about": "These values are gathered from the members' own records, and the series may have further members that aren't given here. A pair of members is compared in the methods that have both. The methods disagree on it if two put it in opposite orders, each by more than any stated margin, and it's otherwise too close to tell if one is within that margin. Signs are counted likewise. A percentage is null where the mean size is within the margin. Agreement between methods doesn't show that they're right.", "quantities": [{"quantity": "the mean weak-field Hall coefficient at 295 K, for equal mean free paths, in 1e-10 m³/C", "methods_and_checks": ["Plane-wave PAW DFT, on perfect crystals at zero pressure, some of which may really be disordered, or stable only at another pressure or temperature. The main method is r²SCAN. Every method takes the main one's 0 K lattice. The transport is semiclassical, and the scattering isn't calculated: all states are assumed to have equal paths. The mean is a third of the Hall tensor's trace, and is negative for electrons. Our Hall coefficients missed their lab check, which was fixed beforehand for equal paths. In 15 nonmagnetic compounds at room temperature, two of them silicides and none an aluminide, the main method's differed from the measured ones by a median 59%, with one sign wrong, and 5 of 14 elements' signs were wrong too. For equal times the compounds' differed by 57%, with no sign wrong. With the phonons' own scattering they differed by 39%, with no sign wrong, in the 14 that gave a value. Most of the measurements are of films or were read off figures, and three doubtful ones were left out. Other studies of three of our worst misses, which we looked for only afterwards, differ from those used by up to tenfold and lie nearer to ours, so these figures may overstate our errors up to twofold."], "members": [{"member": "LiHg (Pm-3m)", "r²SCAN": -0.641, "PBEsol": -0.63, "LAK": -0.695, "HSE06": -0.569, "r²SCAN with spin–orbit coupling": -0.456}, {"member": "MgHg (Pm-3m)", "note": "The mean Hall coefficient's sign depends on the scattering: r²SCAN's for equal paths is the opposite of that for the phonons' own scattering in r²SCAN and PBEsol, and so may be wrong. In r²SCAN its bands' parts of the mean Hall coefficient for equal paths nearly cancel, so unequal scattering could change even its sign.", "r²SCAN": -0.219, "PBEsol": -0.27, "LAK": -0.249, "HSE06": -0.217, "r²SCAN with spin–orbit coupling": 0.136}, {"member": "CaHg (Pm-3m)", "note": "The mean Hall coefficient's sign depends on the scattering: r²SCAN's for equal paths is the opposite of that for equal times, and so may be wrong. In r²SCAN its bands' parts of the mean Hall coefficient for equal paths nearly cancel, so unequal scattering could change even its sign.", "r²SCAN": 0.37, "PBEsol": 0.446, "LAK": 0.368, "HSE06": 0.323, "r²SCAN with spin–orbit coupling": 0.109}, {"member": "SrHg (Pm-3m)", "note": "In r²SCAN its bands' parts of the mean Hall coefficient for equal paths nearly cancel, so unequal scattering could change even its sign.", "r²SCAN": 0.485, "PBEsol": 0.573, "LAK": 0.457, "HSE06": 0.577, "r²SCAN with spin–orbit coupling": -0.471}, {"member": "YHg (Pm-3m)", "note": "The mean Hall coefficient's sign depends on the scattering: r²SCAN's for equal paths is the opposite of that for equal times and the phonons' own scattering in r²SCAN and PBEsol, and so may be wrong.", "r²SCAN": 1.09, "PBEsol": 0.784, "LAK": 1.05, "HSE06": 1.06, "r²SCAN with spin–orbit coupling": 0.783}, {"member": "BaHg (Pm-3m)", "note": "In HSE06 the program warned of a possible lower state, with a gap or unpaired spins, though true metals can get that warning too. None was searched for. The mean Hall coefficient's sign depends on the scattering: r²SCAN's for equal paths is the opposite of that for equal times, and so may be wrong.", "r²SCAN": 1.62, "PBEsol": 1.89, "LAK": 1.64, "HSE06": 1.74, "r²SCAN with spin–orbit coupling": 1.59}, {"member": "LuHg (Pm-3m)", "r²SCAN": 1.01, "PBEsol": 1.07, "LAK": 0.982, "HSE06": 1.01, "r²SCAN with spin–orbit coupling": 0.671}, {"member": "HgTl (Pm-3m)", "r²SCAN": -2.85, "PBEsol": -2.73, "LAK": -2.92, "HSE06": -2.6, "r²SCAN with spin–orbit coupling": -2.54}], "agreement": {"margin": 0.05, "all methods": {"on_each_member's_sign": {"agree": 6, "disagree": 2}, "on_each_pair's_order": {"agree": 23, "disagree": 3, "too_close_to_tell": 2}}, "PBEsol against r²SCAN": {"on_each_member's_sign": {"agree": 8, "disagree": 0}, "on_each_pair's_order": {"agree": 27, "disagree": 1}, "mean_difference": 0.0335, "mean_absolute_difference_as_percent_of_the_mean_size": 11.9, "mean_absolute_difference_in_changes_between_members_as_percent_of_their_mean_size": 11.7}, "LAK against r²SCAN": {"on_each_member's_sign": {"agree": 8, "disagree": 0}, "on_each_pair's_order": {"agree": 28, "disagree": 0}, "mean_difference": -0.029, "mean_absolute_difference_as_percent_of_the_mean_size": 3.3, "mean_absolute_difference_in_changes_between_members_as_percent_of_their_mean_size": 2.1}, "HSE06 against r²SCAN": {"on_each_member's_sign": {"agree": 8, "disagree": 0}, "on_each_pair's_order": {"agree": 27, "disagree": 0, "too_close_to_tell": 1}, "mean_difference": 0.0574, "mean_absolute_difference_as_percent_of_the_mean_size": 7.4, "mean_absolute_difference_in_changes_between_members_as_percent_of_their_mean_size": 7.3}, "r²SCAN with spin–orbit coupling against r²SCAN": {"on_each_member's_sign": {"agree": 6, "disagree": 2}, "on_each_pair's_order": {"agree": 24, "disagree": 2, "too_close_to_tell": 2}, "mean_difference": -0.13, "mean_absolute_difference_as_percent_of_the_mean_size": 33.1, "mean_absolute_difference_in_changes_between_members_as_percent_of_their_mean_size": 32.3}}}, {"quantity": "the mean weak-field Hall coefficient at 295 K, for equal relaxation times, in 1e-10 m³/C", "methods_and_checks": ["Plane-wave PAW DFT, on perfect crystals at zero pressure, some of which may really be disordered, or stable only at another pressure or temperature. The main method is r²SCAN. Every method takes the main one's 0 K lattice. The transport is semiclassical, and the scattering isn't calculated: all states are assumed to have equal times. The mean is a third of the Hall tensor's trace, and is negative for electrons. Our Hall coefficients missed their lab check, which was fixed beforehand for equal paths. In 15 nonmagnetic compounds at room temperature, two of them silicides and none an aluminide, the main method's differed from the measured ones by a median 59%, with one sign wrong, and 5 of 14 elements' signs were wrong too. For equal times the compounds' differed by 57%, with no sign wrong. With the phonons' own scattering they differed by 39%, with no sign wrong, in the 14 that gave a value. Most of the measurements are of films or were read off figures, and three doubtful ones were left out. Other studies of three of our worst misses, which we looked for only afterwards, differ from those used by up to tenfold and lie nearer to ours, so these figures may overstate our errors up to twofold."], "members": [{"member": "LiHg (Pm-3m)", "r²SCAN": -0.902, "PBEsol": -0.908, "LAK": -0.955, "HSE06": -0.865, "r²SCAN with spin–orbit coupling": -0.581}, {"member": "MgHg (Pm-3m)", "note": "The mean Hall coefficient's sign depends on the scattering: r²SCAN's for equal paths is the opposite of that for the phonons' own scattering in r²SCAN and PBEsol, and so may be wrong. In r²SCAN its bands' parts of the mean Hall coefficient for equal paths nearly cancel, so unequal scattering could change even its sign.", "r²SCAN": 0.018, "PBEsol": -0.046, "LAK": -0.014, "HSE06": 0.027, "r²SCAN with spin–orbit coupling": 0.068}, {"member": "CaHg (Pm-3m)", "note": "The mean Hall coefficient's sign depends on the scattering: r²SCAN's for equal paths is the opposite of that for equal times, and so may be wrong. In r²SCAN its bands' parts of the mean Hall coefficient for equal paths nearly cancel, so unequal scattering could change even its sign.", "r²SCAN": -0.149, "PBEsol": -0.001, "LAK": -0.142, "HSE06": -0.159, "r²SCAN with spin–orbit coupling": 0.031}, {"member": "SrHg (Pm-3m)", "note": "In r²SCAN its bands' parts of the mean Hall coefficient for equal paths nearly cancel, so unequal scattering could change even its sign.", "r²SCAN": 0.057, "PBEsol": 0.475, "LAK": 0.005, "HSE06": 0.251, "r²SCAN with spin–orbit coupling": 0.181}, {"member": "YHg (Pm-3m)", "note": "The mean Hall coefficient's sign depends on the scattering: r²SCAN's for equal paths is the opposite of that for equal times and the phonons' own scattering in r²SCAN and PBEsol, and so may be wrong.", "r²SCAN": -0.728, "PBEsol": -1.16, "LAK": -0.8, "HSE06": -0.112, "r²SCAN with spin–orbit coupling": -1.65}, {"member": "BaHg (Pm-3m)", "note": "In HSE06 the program warned of a possible lower state, with a gap or unpaired spins, though true metals can get that warning too. None was searched for. The mean Hall coefficient's sign depends on the scattering: r²SCAN's for equal paths is the opposite of that for equal times, and so may be wrong.", "r²SCAN": -0.568, "PBEsol": 0.004, "LAK": -0.645, "HSE06": -0.262, "r²SCAN with spin–orbit coupling": -0.815}, {"member": "LuHg (Pm-3m)", "r²SCAN": 0.323, "PBEsol": 0.381, "LAK": 0.288, "HSE06": 0.533, "r²SCAN with spin–orbit coupling": -0.544}, {"member": "HgTl (Pm-3m)", "r²SCAN": -2.32, "PBEsol": -2.29, "LAK": -2.37, "HSE06": -2.24, "r²SCAN with spin–orbit coupling": -2.24}], "agreement": {"margin": 0.05, "all methods": {"on_each_member's_sign": {"agree": 3, "disagree": 1, "too_close_to_tell": 4}, "on_each_pair's_order": {"agree": 16, "disagree": 6, "too_close_to_tell": 6}}, "PBEsol against r²SCAN": {"on_each_member's_sign": {"agree": 5, "disagree": 0, "too_close_to_tell": 3}, "on_each_pair's_order": {"agree": 22, "disagree": 2, "too_close_to_tell": 4}, "mean_difference": 0.0905, "mean_absolute_difference_as_percent_of_the_mean_size": 34.1, "mean_absolute_difference_in_changes_between_members_as_percent_of_their_mean_size": 38.3}, "LAK against r²SCAN": {"on_each_member's_sign": {"agree": 6, "disagree": 0, "too_close_to_tell": 2}, "on_each_pair's_order": {"agree": 27, "disagree": 0, "too_close_to_tell": 1}, "mean_difference": -0.0455, "mean_absolute_difference_as_percent_of_the_mean_size": 7.5, "mean_absolute_difference_in_changes_between_members_as_percent_of_their_mean_size": 3.3}, "HSE06 against r²SCAN": {"on_each_member's_sign": {"agree": 7, "disagree": 0, "too_close_to_tell": 1}, "on_each_pair's_order": {"agree": 25, "disagree": 1, "too_close_to_tell": 2}, "mean_difference": 0.18, "mean_absolute_difference_as_percent_of_the_mean_size": 28.9, "mean_absolute_difference_in_changes_between_members_as_percent_of_their_mean_size": 25.0}, "r²SCAN with spin–orbit coupling against r²SCAN": {"on_each_member's_sign": {"agree": 5, "disagree": 1, "too_close_to_tell": 2}, "on_each_pair's_order": {"agree": 20, "disagree": 5, "too_close_to_tell": 3}, "mean_difference": -0.16, "mean_absolute_difference_as_percent_of_the_mean_size": 55.1, "mean_absolute_difference_in_changes_between_members_as_percent_of_their_mean_size": 58.1}}}, {"quantity": "the mean weak-field Hall coefficient at 295 K, for the phonons' own scattering, in 1e-10 m³/C", "methods_and_checks": ["Plane-wave PAW DFT, on perfect crystals at zero pressure, some of which may really be disordered, or stable only at another pressure or temperature. The main method is r²SCAN. The linearised Boltzmann equation was solved at 295 K, at each functional's own 0 K lattice and without spin–orbit coupling, with harmonic phonons and their couplings from density-functional perturbation theory. It leaves out thermal expansion, anharmonicity, defects and all other scattering. The mean is a third of the Hall tensor's trace, and is negative for electrons. Our Hall coefficients missed their lab check, which was fixed beforehand for equal paths. In 15 nonmagnetic compounds at room temperature, two of them silicides and none an aluminide, the main method's differed from the measured ones by a median 59%, with one sign wrong, and 5 of 14 elements' signs were wrong too. For equal times the compounds' differed by 57%, with no sign wrong. With the phonons' own scattering they differed by 39%, with no sign wrong, in the 14 that gave a value. Most of the measurements are of films or were read off figures, and three doubtful ones were left out. Other studies of three of our worst misses, which we looked for only afterwards, differ from those used by up to tenfold and lie nearer to ours, so these figures may overstate our errors up to twofold."], "members": [{"member": "LiHg (Pm-3m)", "r²SCAN": -1.05, "PBEsol": -0.982, "RPBE": -1.19}, {"member": "MgHg (Pm-3m)", "note": "In PBEsol and RPBE the program puts the Hall tensor's numerical error at over 5%. In RPBE the resistivity hadn't converged with the scattering's mesh. With the phonons' scattering, the methods disagree on the mean Hall coefficient's sign. In r²SCAN, PBEsol and RPBE the program warned that its phonons hadn't converged with their meshes.", "r²SCAN": 0.13, "PBEsol": 0.056, "RPBE": -0.095}, {"member": "CaHg (Pm-3m)", "note": "In r²SCAN the program puts the Hall tensor's numerical error at over 5%.", "r²SCAN": 0.069, "PBEsol": 0.243, "RPBE": 0.207}, {"member": "SrHg (Pm-3m)", "note": "In r²SCAN the program puts the Hall tensor's numerical error at over 5%.", "r²SCAN": 0.083, "PBEsol": 0.303, "RPBE": 0.836}, {"member": "YHg (Pm-3m)", "note": "With the phonons' scattering, the methods disagree on the mean Hall coefficient's sign.", "r²SCAN": -0.806, "PBEsol": -1.27, "RPBE": 0.403}, {"member": "BaHg (Pm-3m)", "note": "In HSE06 the program warned of a possible lower state, with a gap or unpaired spins, though true metals can get that warning too. None was searched for.", "r²SCAN": 0.235, "PBEsol": 0.568, "RPBE": 1.42}, {"member": "LuHg (Pm-3m)", "r²SCAN": 0.488, "PBEsol": 0.928, "RPBE": 1.06}, {"member": "HgTl (Pm-3m)", "note": "In RPBE its mean free path is only a few atomic spacings, where the Boltzmann equation is unreliable. In r²SCAN, PBEsol and RPBE the program warned that its phonons hadn't converged with their meshes.", "r²SCAN": -2.31, "PBEsol": -2.03, "RPBE": -2.78}], "agreement": {"margin": 0.05, "all methods": {"on_each_member's_sign": {"agree": 6, "disagree": 2}, "on_each_pair's_order": {"agree": 21, "disagree": 5, "too_close_to_tell": 2}}, "PBEsol against r²SCAN": {"on_each_member's_sign": {"agree": 8, "disagree": 0}, "on_each_pair's_order": {"agree": 24, "disagree": 2, "too_close_to_tell": 2}, "mean_difference": 0.122, "mean_absolute_difference_as_percent_of_the_mean_size": 39.7, "mean_absolute_difference_in_changes_between_members_as_percent_of_their_mean_size": 31.4}, "RPBE against r²SCAN": {"on_each_member's_sign": {"agree": 6, "disagree": 2}, "on_each_pair's_order": {"agree": 22, "disagree": 4, "too_close_to_tell": 2}, "mean_difference": 0.378, "mean_absolute_difference_as_percent_of_the_mean_size": 90.7, "mean_absolute_difference_in_changes_between_members_as_percent_of_their_mean_size": 76.0}}}, {"quantity": "the transverse magnetoresistance at 295 K, in 10 T and for a path of 10 nm, in %", "methods_and_checks": ["Plane-wave PAW DFT, on perfect crystals at zero pressure, some of which may really be disordered, or stable only at another pressure or temperature. The main method is r²SCAN. Every method takes the main one's 0 K lattice. The transport is semiclassical, and the scattering isn't calculated: all states are assumed to have equal paths. It's a mean over three axes at right angles, and has no lab check."], "members": [{"member": "LiHg (Pm-3m)", "r²SCAN": 0.39, "PBEsol": 0.39, "LAK": 0.39, "HSE06": 0.4, "r²SCAN with spin–orbit coupling": 0.37}, {"member": "MgHg (Pm-3m)", "r²SCAN": 1.5, "PBEsol": 1.7, "LAK": 1.5, "HSE06": 1.5, "r²SCAN with spin–orbit coupling": 1.3}, {"member": "CaHg (Pm-3m)", "r²SCAN": 1.5, "PBEsol": 1.5, "LAK": 1.5, "HSE06": 1.6, "r²SCAN with spin–orbit coupling": 0.92}, {"member": "SrHg (Pm-3m)", "r²SCAN": 1.3, "PBEsol": 1.3, "LAK": 1.3, "HSE06": 1.3, "r²SCAN with spin–orbit coupling": 0.86}, {"member": "YHg (Pm-3m)", "r²SCAN": 1.0, "PBEsol": 1.1, "LAK": 1.1, "HSE06": 1.1, "r²SCAN with spin–orbit coupling": 0.6}, {"member": "BaHg (Pm-3m)", "note": "In HSE06 the program warned of a possible lower state, with a gap or unpaired spins, though true metals can get that warning too. None was searched for.", "r²SCAN": 0.36, "PBEsol": 0.38, "LAK": 0.36, "HSE06": 0.39, "r²SCAN with spin–orbit coupling": 0.39}, {"member": "LuHg (Pm-3m)", "r²SCAN": 1.1, "PBEsol": 1.1, "LAK": 1.1, "HSE06": 1.1, "r²SCAN with spin–orbit coupling": 0.65}, {"member": "HgTl (Pm-3m)", "r²SCAN": 0.36, "PBEsol": 0.39, "LAK": 0.34, "HSE06": 0.42, "r²SCAN with spin–orbit coupling": 0.45}], "agreement": {"margin": 0.01, "all methods": {"on_each_member's_sign": {"agree": 8, "disagree": 0}, "on_each_pair's_order": {"agree": 23, "disagree": 4, "too_close_to_tell": 1}}, "PBEsol against r²SCAN": {"on_each_member's_sign": {"agree": 8, "disagree": 0}, "on_each_pair's_order": {"agree": 23, "disagree": 0, "too_close_to_tell": 5}, "mean_difference": 0.0438, "mean_absolute_difference_as_percent_of_the_mean_size": 4.7, "mean_absolute_difference_in_changes_between_members_as_percent_of_their_mean_size": 12.2}, "LAK against r²SCAN": {"on_each_member's_sign": {"agree": 8, "disagree": 0}, "on_each_pair's_order": {"agree": 25, "disagree": 0, "too_close_to_tell": 3}, "mean_difference": 0.01, "mean_absolute_difference_as_percent_of_the_mean_size": 1.6, "mean_absolute_difference_in_changes_between_members_as_percent_of_their_mean_size": 5.1}, "HSE06 against r²SCAN": {"on_each_member's_sign": {"agree": 8, "disagree": 0}, "on_each_pair's_order": {"agree": 23, "disagree": 1, "too_close_to_tell": 4}, "mean_difference": 0.0375, "mean_absolute_difference_as_percent_of_the_mean_size": 4.0, "mean_absolute_difference_in_changes_between_members_as_percent_of_their_mean_size": 8.5}, "r²SCAN with spin–orbit coupling against r²SCAN": {"on_each_member's_sign": {"agree": 8, "disagree": 0}, "on_each_pair's_order": {"agree": 24, "disagree": 2, "too_close_to_tell": 2}, "mean_difference": -0.246, "mean_absolute_difference_as_percent_of_the_mean_size": 29.4, "mean_absolute_difference_in_changes_between_members_as_percent_of_their_mean_size": 51.8}}}]}